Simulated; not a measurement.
{"formula": "Y2CuSb", "space_group": "Amm2", "property": "magnetic ground state among collinear orders", "method": {"name": "r²SCAN", "program": "dft", "known_error": "On metals with no moment on V to Ni or in an f shell in our tests, it told rightly whether a magnet has a net moment or is an antiferromagnet in 4 of 7, gave moments to 7 of 18 that have no magnetic order, and made weak magnets' moments several times too large. Its competing phases and elements may have used any of our builds. Put on one zero, their energies agreed within 0.13 meV per atom in nine of ten, but about one magnetic run in fifty ended in another state."}, "notes": ["The moments are spins alone, and a site's is that within a sphere whose radius is about 0.4 of its atom's shortest bond.", "A label such as Y1 counts that element's sites, in the structure's order.", "The values with spin–orbit coupling rest on a further run, with no atom moved and the spins started along c. All the others leave it out.", "r²SCAN can give a metal moments that are too large, or that the real one lacks, and can choose the wrong order."], "caution": "Some of these results are doubtful; see the notes after them.", "values": {"magnetic_order": "antiferromagnetic", "kind_of_order_is_decided_in_this_method": true, "net_moment_μB_per_formula_unit": 0.0, "site_moments_μB": {"Y1": [0.17, -0.17], "Y2": [0.06, -0.06]}, "with_spin_orbit": {"sizes_of_spin_moments_μB": {"Y": {"from": 0.05, "to": 0.18}}}, "without_it_on_the_same_k_points": {"sizes_of_spin_moments_μB": {"Y": {"from": 0.05, "to": 0.18}}}, "list_of_orders": [{"order": "the ground state's order (spins opposed in none of the Y1–Y1 pairs at 5.93 Å and all at 5.98 Å)", "energy_meV_per_magnetic_atom": -5.3}, {"order": "parallel spins", "energy_meV_per_magnetic_atom": 0}, {"order": "no moments", "energy_meV_per_magnetic_atom": 48}]}, "structure": {"cell": {"a": 4.182, "b": 4.192, "c": 11.229}, "sites": [["Y", "2a", 0, 0, 0], ["Y", "2b", 0.5, 0, 0.2946], ["Cu", "2a", 0, 0, 0.7366], ["Sb", "2b", 0.5, 0, 0.5809]], "relaxed_in": "r²SCAN", "starting_structure": "a calculated one from the Alexandria database"}, "ground_state": {"method": "r²SCAN", "program": "dft", "energy_above_hull_meV_per_atom": 53}, "notes_on_the_results": {"notes": ["By their coarse meshes of k-points, the list's energies can be several meV off.", "Spins are parallel out to 5.92 Å, and opposed in all of the Y1–Y1 pairs at 5.99 Å and in all at 7.31 Å. The spins form alternating (001) layers, 5.6 Å apart.", "This is the lowest state found from eight collinear starts. The list's distances and energies, per magnetic atom, are from rougher runs with fewer k-points, on the structure relaxed from parallel spins. With the two compared states relaxed and with the full k-points, this state lies 5.7 meV per magnetic atom below parallel spins. The atoms that count as magnetic here are half of the Y."]}}